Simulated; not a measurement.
{"title": "HBr splitting its H–Br bond, from starts over HfBr₂ and O, on bare monoclinic HfO₂(001) (after 2 HBr)", "sort": "a cation's further halogenation", "process": "chemical etching, by neutral molecules or atoms in a vacuum, with no ions, light or solvent", "equation": "*HfBr₂ + HBr(g) → *HfBr₂–Br + H (on 1 O), where Br101 is shared with Hf83", "notation": "A star marks an atom that is bound to the rest of the solid, a dot a dangling bond, and (g) one molecule or atom in the gas. A cation is written with every halogen that touches it, shared ones included, and without its other anions, so that isn't its valence.", "surface": "bare monoclinic HfO₂(001). The surface had already been through *Hf + *O + HBr(g) → *Hf–Br + *O–H. Then came *HfBr + *O + HBr(g) → *HfBr–Br + *O–H. Each earlier step gave the lowest such product that a search found, whatever its barrier.", "molecules": ["HBr, hydrogen bromide"], "series": [{"series": "A molecule parts over two of the surface's atoms (the etchant: HBr; the proton's relay: none; the earlier steps: 2 × HBr on one cation; the atoms to which its halves are drawn: a cation and O)", "what_changes": "the surface and its site", "here": "bare monoclinic HfO₂(001); Hf and O"}, {"series": "A molecule parts over two of the surface's atoms (the etchant: HBr; the proton's relay: none; the surface: bare monoclinic HfO₂(001); the atoms to which its halves are drawn: Hf and O; the earlier steps' gas: HBr)", "what_changes": "the number of earlier steps on that atom", "here": "2"}, {"series": "A molecule parts over two of the surface's atoms (the etchant: HX; the proton's relay: none; the surface: bare monoclinic HfO₂(001); the earlier steps: 2 × HX on one Hf; the atoms to which its halves are drawn: Hf and O)", "what_changes": "the halogen X", "here": "Br"}], "method": {"slab": "The slab was cut from the bulk crystal, with 4 trilayers, of which the lowest is held. Its back is bare and relaxed. For this record DFT relaxed all but the 24 held atoms of the slab's 100 (Hf₃₂H₂O₆₄Br₂), in a periodic cell of 10.18 by 10.37 Å at 90° (1.06 nm²) that is 25 Å high.", "dft": "Plane-wave PAW DFT, with a cutoff of 540 eV (around which the plane waves fade out), the Γ point alone, Gaussian smearing of 0.01 eV and a dipole correction. Each gas is one molecule in a box, at the same cutoff. Structures were converged on r²SCAN+rVV10's own forces, to 0.03 eV/Å unless a doubt says otherwise, by our optimiser, in which a learned potential only chooses the next point. Each energy is then a single point with a search for lower electronic states, magnetic ones included. The values in HSE06-D3(BJ), rev-vdW-DF2, RPBE and ωB97M-V are such single points on r²SCAN+rVV10's structures, and not those methods' own minima or saddles. RPBE has no dispersion term, so can put a state that dispersion binds, as it does a large adsorbed molecule, far too high.", "search": "Paths were searched with the potential PET-MAD (PET-MAD-S 1.6, learned from r²SCAN without spin), with D3(BJ) added. From 5 choices of reacting atoms it relaxed 102 poses with the bonds half made, tried to climb from 11 of them to saddles, and drove the bonds from 10 other starts, and found 6 paths, repeats included. The choices were of these sorts: over two bonded atoms; over two atoms that aren't bonded. 3 of the lowest paths were then tried in DFT. The record gives one that runs downhill from the gas if there is one, and otherwise the lowest, preferring those without side reactions. Each saddle has a negative curvature in DFT, and was followed down on both sides. A lower path, or another reaction altogether, may exist. Any barrier between the gas and the path's start wasn't searched for in DFT. Beside those counts, a second search from 27 new starts, with another learned potential, offered DFT one further path. DFT also relaxed another form of the surface before the step, which was built with the same rearrangement as in one of the step's products.", "zero_point_terms": "They are harmonic, from the vibrations of 10 atoms at and around the reacting bonds, with all the others held.", "warnings": "The optimiser's points go through the program's interface for dynamics, which can warn of a trajectory's energy whenever the search jumps to an unrelated structure. A real change of electronic state at a given structure shows against its single point, and is then listed as a doubt."}, "known_errors": ["This sort of step hasn't been checked against measurements. Where 17 saddles from the same search were set against experiments, mostly for small molecules on silicon and metals, r²SCAN+rVV10's energy from the gas was off by 0.38 eV on average (70% of their mean size), and too low in 16.", "In a random 44 steps with a whole barrier, a harder search from another seed moved that by a mean 0.04 eV (3%), and lowered no highest saddle by over 0.05 eV, but in two it found only a barrier 0.3 or 0.5 eV (5 or 48%) higher. Of eight with a partial or stray path, it lowered one by 1.05 eV (75% of those barriers' mean). Of 11 with no barrier, it gave a saddle in one. ", "Energies are electronic ones, extrapolated to no smearing, with no zero-point, thermal or entropy terms and no spin–orbit coupling. They hold for this slab and coverage, and the slab's size wasn't varied for this case.", "A surface that earlier steps prepared may not be in its lowest form. "], "doubts": ["Some of these results are doubtful; see the notes after them."], "reacting_bonds": {"mechanism_searched": "The molecule's Br goes to Hf. Its H is drawn towards O, but may end elsewhere.", "site_and_mechanism": "over two bonded atoms", "bonds_to_form": ["Hf85–Br101"], "bonds_to_break": ["Br101–H102"], "pairs_that_the_search_drew_together": ["O93–H102"], "bonds_free_to_break_or_stay": ["Hf85–O93"]}, "outcome": "One saddle was found on the path. The reacting atom loses a halogen on the way, so the path doesn't end in the named product.", "values": [{"quantity": "barrier, on a path to another product", "definition": "The energy of the saddle less that of the path's start.", "eV": {"r²SCAN+rVV10": 0.02, "HSE06-D3(BJ)": 0.04, "rev-vdW-DF2": 0.06, "RPBE": 0.18, "ωB97M-V": 0.1}, "agreement": "The slab's 4 methods with dispersion span 0.08 eV.", "zero_point_term_to_add_eV": {"r²SCAN+rVV10": -0.03}}, {"quantity": "saddle's energy from the gas, on a path to another product", "definition": "The energy of the saddle less that of the reactants apart. It's negative where the saddle lies below the gas's level.", "eV": {"r²SCAN+rVV10": -0.31, "HSE06-D3(BJ)": -0.35, "rev-vdW-DF2": -0.2, "RPBE": 0.29, "ωB97M-V": -0.2}, "agreement": "The slab's 4 methods with dispersion agree on the sign, and span 0.15 eV, or 48% of r²SCAN+rVV10's value. RPBE, without dispersion, has the opposite sign to r²SCAN+rVV10.", "zero_point_term_to_add_eV": {"r²SCAN+rVV10": 0.01}}, {"quantity": "reverse barrier, with further reactions"}, {"quantity": "largest rise, on a path to another product", "definition": "Each method's own largest rise from one state to a later one, between the reactants and the products, among the states that it calculated. In r²SCAN+rVV10 it's from the path's start to the saddle.", "eV": {"r²SCAN+rVV10": 0.02, "HSE06-D3(BJ)": 0.04, "rev-vdW-DF2": 0.06, "RPBE": 0.29, "ωB97M-V": 0.1}, "agreement": "The slab's 4 methods with dispersion span 0.08 eV.", "zero_point_term_to_add_eV": {"r²SCAN+rVV10": -0.03}}, {"quantity": "adsorption energy", "definition": "The energy of the path's start less that of the reactants apart. It's negative where the gas binds, before it reacts. Only places near the reacting sites were searched.", "eV": {"r²SCAN+rVV10": -0.33, "HSE06-D3(BJ)": -0.39, "rev-vdW-DF2": -0.26, "RPBE": 0.11, "ωB97M-V": -0.3}, "agreement": "The slab's 4 methods with dispersion agree on the sign, and span 0.13 eV, or 39% of r²SCAN+rVV10's value. RPBE, without dispersion, has the opposite sign to r²SCAN+rVV10.", "zero_point_term_to_add_eV": {"r²SCAN+rVV10": 0.04}}, {"quantity": "reaction energy, with further reactions"}, {"quantity": "reaction energy, from a lower form of the surface, with further reactions"}], "notes": ["In the potential, 4 of the 6 paths that were found reached the product with no saddle."], "states": {"about": "All of these are r²SCAN+rVV10's, unless a key names another method. An atom's number is its place in the cell, and a bonded neighbour is any atom within about 1.3 times the sum of the covalent radii, which at a saddle can be a mere contact. Energies count from the surface before the step, with any arriving gas far away. An imaginary wavenumber is from DFT's curvature along a direction that the optimiser's model gave, so its size is a lower limit. Stiff vibrations are the harmonic ones above 1300 cm⁻¹, of the atoms around the reacting bonds alone. A slab's gap and edges are those of the whole thin slab at its k-points, surface states and underside included, so they aren't the material's own. Where a molecule has no bound empty level, its LUMO is a state of its box. The dipole is the whole cell's, and is positive where its positive end is on top.", "in_order": [{"state": "the surface before the step", "is": "a minimum", "lengths_Å": {"Hf85–O93": 1.93}, "bonded_neighbours_Å": {"Hf85": "O93 1.93, O77 2.01, O74 2.10, O69 2.14, Br97 2.69, Br99 2.93", "O93": "Hf85 1.93, Hf81 1.98"}, "bader_charges_e": {"Hf85": 2.6, "O93": -1.26}, "gap_eV": {"r²SCAN+rVV10": 3.66, "HSE06-D3(BJ)": 4.55}, "band_edges_from_the_vacuum_eV": {"r²SCAN+rVV10": {"highest_filled": -6.95, "lowest_empty": -3.29}, "HSE06-D3(BJ)": {"highest_filled": -7.47, "lowest_empty": -2.92}}, "dipole_e_Å": -0.08, "angles_deg": {"Hf85–O93–Hf81": 116}}, {"state": "the arriving gas", "is": "a molecule of HBr", "lengths_Å": {"Br101–H102": 1.42}, "stiff_vibrations_per_cm": [2637], "bonded_neighbours_Å": {"Br101": "H102 1.42", "H102": "Br101 1.42"}, "bader_charges_e": {"Br101": -0.13, "H102": 0.13}, "homo_lumo_gap_eV": {"r²SCAN+rVV10": 6.8, "HSE06-D3(BJ)": 7.31}}, {"state": "the path's start", "is": "a minimum", "energy_eV": -0.33, "lengths_Å": {"Hf85–Br101": 3.9, "Br101–H102": 1.45, "O93–H102": 1.81, "Hf85–O93": 1.96}, "stiff_vibrations_per_cm": [2242], "bonded_neighbours_Å": {"Hf85": "O93 1.96, O77 2.00, O74 2.09, O69 2.14, Br97 2.69, Br99 2.89", "O93": "Hf85 1.96, Hf81 1.99", "Br101": "H102 1.45", "H102": "Br101 1.45"}, "bader_charges_e": {"Hf85": 2.6, "O93": -1.28, "Br101": -0.26, "H102": 0.23, "sum over the atoms from the gas": -0.03}, "gap_eV": {"r²SCAN+rVV10": 3.64, "HSE06-D3(BJ)": 4.53}, "dipole_e_Å": -0.23}, {"state": "the saddle", "is": "a saddle", "energy_eV": -0.31, "lengths_Å": {"Hf85–Br101": 3.45, "Br101–H102": 1.53, "O93–H102": 1.47, "Hf85–O93": 1.99}, "angles_deg": {"H102–Br101–Hf85": 45, "O93–Hf85–Br101": 58}, "imaginary_wavenumber_per_cm": 91, "stiff_vibrations_per_cm": [1470], "bonded_neighbours_Å": {"Hf85": "O93 1.99, O77 2.00, O74 2.08, O69 2.16, Br97 2.70, Br99 2.89", "O93": "Hf85 1.99, Hf81 2.00", "Br101": "H102 1.53", "H102": "Br101 1.53"}, "bader_charges_e": {"Hf85": 2.61, "O93": -1.28, "Br101": -0.4, "H102": 0.35, "sum over the atoms from the gas": -0.05}, "gap_eV": {"r²SCAN+rVV10": 3.61, "HSE06-D3(BJ)": 4.49}, "dipole_e_Å": -0.27}, {"state": "the path's end", "is": "a minimum", "energy_eV": -1.42, "lengths_Å": {"Hf85–Br101": 2.66, "Br101–H102": 2.82, "O93–H102": 0.96, "Hf85–O93": 2.09}, "stiff_vibrations_per_cm": [3792], "bonded_neighbours_Å": {"Hf85": "O77 1.98, O74 2.03, O93 2.09, O69 2.18, Br101 2.66, Br99 2.77", "O93": "H102 0.96, Hf81 2.08, Hf85 2.09", "Br101": "Hf85 2.66, Hf83 3.34", "H102": "O93 0.96"}, "bader_charges_e": {"Hf85": 2.61, "O93": -1.31, "Br101": -0.65, "H102": 0.64, "sum over the atoms from the gas": -0.01}, "gap_eV": {"r²SCAN+rVV10": 3.52, "HSE06-D3(BJ)": 4.4}, "dipole_e_Å": -0.14, "other_bonds_since_the_reactants": "Hf83–Br101 and Hf86–Br97 formed, and Hf85–Br97 parted"}]}, "structures": {"about": "Positions in Å of the reacting groups and the atoms that hold them, with the vacuum along +z. The minima and saddles are r²SCAN+rVV10's. The slab is periodic in its plane, so two bonded atoms may be printed a cell apart.", "the path's start": "O69 2.70 1.25 13.40; O74 3.26 -1.27 13.93; O77 5.04 1.53 14.39; Hf81 1.46 2.94 14.78; Hf83 6.59 2.76 14.83; Hf85 3.58 0.39 15.16; O93 2.53 1.80 16.02; Br97 5.61 -0.91 16.34; Br99 2.56 -1.30 17.27; Br101 4.50 2.13 18.52; H102 3.42 2.12 17.55", "the saddle": "O69 2.71 1.25 13.42; O74 3.26 -1.26 13.95; O77 5.04 1.52 14.40; Hf81 1.45 2.95 14.77; Hf83 6.59 2.76 14.84; Hf85 3.60 0.38 15.19; O93 2.48 1.79 16.02; Br97 5.57 -1.05 16.36; Br99 2.52 -1.28 17.29; Br101 4.56 1.95 18.11; H102 3.33 2.02 17.20", "the path's end": "O69 2.73 1.30 13.50; O74 3.28 -1.22 14.06; O77 5.15 1.43 14.28; Hf81 1.45 2.93 14.66; Hf83 6.60 2.74 14.87; Hf85 3.75 0.39 15.20; O93 2.51 1.83 16.07; Br97 5.38 -3.20 16.97; Br99 2.63 -1.20 17.18; Br101 5.24 0.94 17.33; H102 2.62 1.92 17.03"}, "notes_on_the_results": {"doubts": ["By the path's end, Hf86–Br97 formed, and Hf85–Br97 parted too. The search didn't ask for that, and the energies include it."]}, "run_times": ["search for the lowest product with the learned potential PET-MAD and D3(BJ), 3 runs (98 to 102 atoms): 316 to 523 s each on 16 vCPUs (AMD EPYC, Intel Xeon).", "r²SCAN+rVV10 relaxation, with the learned potential PET-MAD choosing the steps, 10 runs (96 to 102 atoms): 39 to 221 s each on 16 vCPUs (AMD EPYC, AMD EPYC 9755, Intel Xeon).", "r²SCAN+rVV10 single point, with a search for lower electronic states, 13 runs (96 to 102 atoms): 68 to 156 s each on 16 vCPUs (AMD EPYC, Intel Xeon, Intel Xeon 6975P-C).", "r²SCAN+rVV10 relaxation of a molecule in the DFT code, with the learned potential PET-MAD choosing the steps (2 atoms): 13 s on 8 vCPUs (AMD EPYC).", "r²SCAN+rVV10 single point of a molecule in the DFT code, with a search for lower electronic states (2 atoms): 16 s on 8 vCPUs (AMD EPYC).", "relaxations with the learned potential PET-MAD and D3(BJ) (100 atoms): 140 s on 8 vCPUs (AMD EPYC).", "search for the step's paths with the learned potential PET-MAD and D3(BJ) (102 atoms): 3,439 s on 16 vCPUs (AMD EPYC).", "starts for a second search with the learned potential PET-MAD and D3(BJ) (102 atoms): 415 s on 8 vCPUs (AMD EPYC).", "searches for saddles and their ends with a learned potential, and not DFT (102 atoms): 57 s on one shared H100.", "single points on a second search's paths with the learned potential PET-MAD and D3(BJ) (102 atoms): 74 s on 4 vCPUs (AMD EPYC).", "r²SCAN+rVV10 search for saddles and their ends in the DFT code, with the learned potential PET-MAD choosing the steps (102 atoms): 726 s on 16 vCPUs (Intel Xeon).", "rev-vdW-DF2 single point of a molecule in the DFT code, with a search for lower electronic states (2 atoms): 11 s on 8 vCPUs (AMD EPYC).", "RPBE single point of a molecule in the DFT code, with a search for lower electronic states (2 atoms): 6 s on 8 vCPUs (AMD EPYC).", "HSE06-D3(BJ) single point of a molecule in the DFT code, with a search for lower electronic states (2 atoms): 13 s on 8 vCPUs (AMD EPYC).", "ωB97M-V single point of a molecule in the DFT code, with a search for lower electronic states (2 atoms): 33 s on 8 vCPUs (AMD EPYC).", "rev-vdW-DF2 single point, with a search for lower electronic states, 2 runs (100 atoms): 44 to 101 s each on 16 vCPUs (AMD EPYC, AMD EPYC 9755).", "RPBE single point, with a search for lower electronic states, 2 runs (100 atoms): 32 to 57 s each on 16 vCPUs (AMD EPYC, AMD EPYC 9755).", "HSE06-D3(BJ) single point, with a search for lower electronic states (100 atoms): 16 s on one H200.", "ωB97M-V single point, with a search for lower electronic states (100 atoms): 30 s on one H200.", "rev-vdW-DF2 single points on 3 structures in the DFT code, with a search for lower electronic states (102 atoms): 269 s on 16 vCPUs (Intel Xeon).", "RPBE single points on 3 structures in the DFT code, with a search for lower electronic states (102 atoms): 93 s on 16 vCPUs (AMD EPYC).", "HSE06-D3(BJ) single points on 3 structures in the DFT code, with a search for lower electronic states (102 atoms): 44 s on one H200.", "ωB97M-V single points on 3 structures in the DFT code, with a search for lower electronic states (102 atoms): 89 s on one H200.", "r²SCAN+rVV10 force constants by finite differences in the DFT code, 4 runs (100 to 102 atoms): 317 to 490 s each on 16 vCPUs (AMD EPYC).", "r²SCAN+rVV10 force constants by finite differences in the DFT code (2 atoms): 20 s on 8 vCPUs (AMD EPYC).", "HSE06-D3(BJ) single point, with a search for lower electronic states (100 atoms): 20 s on one H100.", "ωB97M-V single point, with a search for lower electronic states (100 atoms): 37 s on one H100."]}